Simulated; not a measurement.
{"kind": "a ferroelectric domain wall's energy and its barrier to moving", "material": "ZrO₂", "phase": "the polar orthorhombic phase (Pca2₁), with its long axis a, its polar and spacer layers of oxygen stacked along b, and its polar axis c. Its non-polar parent is taken as the cubic fluorite", "condition": "a bulk crystal strained across its polar axis, by +2% in both directions, with c relaxed, as in a film", "wall": "180° wall on (010), with the tetragonal pattern reversed and the polar layers in register, which is locally Pbca", "domains": "B is A under the operation (a,b,−c) about a cation's site of the cubic fluorite. The tetragonal pattern is the oxygen columns' alternating shift along a.", "route": "As the wall moves, each oxygen stays within its own tetrahedron of cations. A layer at the wall can shear into the monoclinic phase, which may be lower, and isn't counted as a form of this wall.", "method": "Plane-wave PAW DFT at 0 K, with no applied field and no zero-point energy, in our DFT code, whose builds are named with the runs below. The main method is r²SCAN+rVV10, on whose forces the structures were relaxed. The periodic cell has 132 sites and two walls, and is 57 Å long. Its first two vectors are the single domain's, and its third was free, under that domain's own stress, so that the energies are enthalpies. The two domains were joined at a plane and relaxed, from 1 start. The learned potential PET-MAD then relaxed 15 shaken or shifted copies of one wall, and found no other low form that passed our tests, which bar a sheared one. The step is a climbing elastic band of 11 images, on which one wall moves by 5.16 Å to its next like place, everywhere at once. PET-MAD relaxed 4 starting paths, and DFT 2 of them, with steps that the potential proposed. In r²SCAN+rVV10, r²SCAN and PBEsol that gave a higher route than a band that began from r²SCAN+rVV10's in Hf₀.₅Zr₀.₅O₂ at a biaxial strain of +2%, where the domains slide past each other along y during the step, and the lower one counts. The barrier counts from the wall's own form, and a band can pass a monoclinic layer that lies lower than its images show. For those starts and steps, a rough term for long-range electric fields was added to the potential. All that was done again in r²SCAN and PBEsol, each from its own relaxed crystal. The values in LDA and HSE06 are single points on the main method's structures, stretched to each one's own lattice, which tend to agree better than separate relaxations would. Our DFT code's energies are on a 4×4×1 k-mesh through Γ, where the relaxations had it shifted, at a cutoff of 540 eV (510 in HSE06). Its search for lower electronic states was on for each of those points, which were closed shells, without spin. A real wall moves far more easily, by small nuclei and with the help of heat.", "numerical_checks": "In a few early wurtzites and PbTiO₃, VASP's wall energies and barriers on the same structures lay within 3% of these. In 19 walls a search three times as wide changed no energy by over 0.1%, and lowered no barrier by over 3.4 mJ/m² (7%). In short cells of 17 wurtzites and PbTiO₃ the RPA's wall energies lay 3 to 14% over r²SCAN's, and its barriers within 9%. In AgI, CuI and CuBr its energies were 25 to 290% higher, and its barriers up to 41%. In nine fluorites its energies lay within 3%, but for the Pbca wall's, which were about 10 mJ/m² (35 to 71%) lower, and its barriers were up to 54% higher. In longer cells GaN's values moved by under 1%, and the energy and barrier of PbTiO₃'s 90° wall by 1.5 and 11%.", "series": ["The 180° wall on (010), with the tetragonal pattern reversed and the polar layers in register, which is locally Pbca, moving so that each oxygen stays within its own tetrahedron of cations, in bulk ZrO₂ that is strained across its polar axis, changing the biaxial strain"], "lab_check": "No measured wall energy, barrier or binding energy was found for HfO₂ or ZrO₂, so these values are unchecked. Of the first twelve 180° walls calculated in Hf₀.₅Zr₀.₅O₂, the main method's lowest is the one that is locally Pbca, which is the one that has been imaged (PMC8814215). That is a weak test, since earlier calculations agree. A preprint's line scans find more La at two of HfO₂'s walls than in the domains (arXiv:2603.15041), and our mark, set beforehand, was that La paired with a vacancy binds by over 0.05 eV at more than half of the walls. It does so at four of the six that were calculated, one of them by only 0.07 eV, and the other two give no binding, since the vacancy hops. That too is weak, as it tests only a sign, and our rule for telling a hop was settled after those runs.", "doubts": ["Some of these results are doubtful; see the notes after them."], "wall_energy_mJ_per_m2": {"r²SCAN+rVV10": 25.7, "r²SCAN": 45.1, "PBEsol": 25.0, "LDA": 4.1, "HSE06": 54.1}, "barrier_to_one_step_mJ_per_m2": {"r²SCAN+rVV10": 519.4, "r²SCAN": 454.2, "PBEsol": 475.3, "HSE06": 429.4}, "frame": "The wall lies in the xy plane, with the domain A above it and B below, and a step moves it upwards, so that B grows. From the non-polar parent, A's cations are shifted against its anions towards +x, and B's towards −x, and at a 90° wall both towards +z as well. A row is a line of atoms along x.", "in_r²SCAN+rVV10": {"single_domain": {"lattice_Å": {"a": 5.377, "b": 5.162, "c": 5.025}, "tensile_stress_GPa": {"a": 7.7, "b": 8.5, "c": 0.0}, "change_of_polarisation_as_the_wall_passes_by_Berry_phases_µC_per_cm2": 91.0}, "expansion_across_the_wall_pm": -4, "offset_of_A's_cation_lattice_from_B's_along_x_and_y_pm": [-9, 0], "rows_across_the_wall": {"columns": "element, height above the wall (Å), shift along x (Å) from the middle of its four cations in the cubic parent", "rows": ["O -7.8 0.532", "O -7.8 0.535", "O -5.2 -0.001", "O -5.2 0.000", "O -2.6 0.579", "O -2.6 0.593", "O 0.0 0.014", "O 0.0 -0.014", "O 2.6 -0.593", "O 2.6 -0.579", "O 5.2 0.000", "O 5.2 0.001", "O 7.7 -0.534", "O 7.7 -0.531"]}, "bonds_and_charges": {"about": "An ion's neighbours are the counter-ions within 1.27 times the mean of its three shortest bonds.", "in_a_domain": {"O": {"least_and_most_Bader_charge": [-1.35, -1.34]}, "Zr": {"ions_by_number_of_neighbours": {"7": 4}, "shortest_mean_longest_bond_Å": [2.052, 2.181, 2.328], "least_and_most_Bader_charge": [2.69, 2.69]}}, "within_2.9_Å_of_the_wall": {"O": {"least_and_most_Bader_charge": [-1.35, -1.34]}, "Zr": {"ions_by_number_of_neighbours": {"7": 4}, "shortest_mean_longest_bond_Å": [2.055, 2.177, 2.245], "least_and_most_Bader_charge": [2.69, 2.69]}}, "the_same_at_the_top_of_the_step": {"O": {"least_and_most_Bader_charge": [-1.37, -1.32]}, "Zr": {"ions_by_number_of_neighbours": {"7": 4}, "shortest_mean_longest_bond_Å": [2.036, 2.199, 2.602], "least_and_most_Bader_charge": [2.68, 2.69]}}}, "step": {"wall's_area_in_the_cell_Å2": 27.0, "images'_energies_meV": [0, 41, 494, 736, 843, 876, 782, 875, 842, 732, 468, 37, 0], "share_of_the_step's_dipole_by_formal_charges": [0.0, 0.02, 0.12, 0.3, 0.35, 0.41, 0.5, 0.59, 0.65, 0.7, 0.88, 0.97, 1.0], "furthest_move": "O, by 1.75 Å", "order": "The cell's 2 moving rows go together.", "field_that_would_tilt_every_image_below_the_start_to_first_order_MV_per_cm": 50.0}}, "in_r²SCAN": {"lattice_Å": {"a": 5.392, "b": 5.173, "c": 5.043}, "tensile_stress_GPa": {"a": 7.0, "b": 8.2, "c": 0.0}, "change_of_polarisation_as_the_wall_passes_by_Berry_phases_µC_per_cm2": 84.7}, "in_PBEsol": {"lattice_Å": {"a": 5.362, "b": 5.151, "c": 5.01}, "tensile_stress_GPa": {"a": 7.5, "b": 8.2, "c": 0.0}, "change_of_polarisation_as_the_wall_passes_by_Berry_phases_µC_per_cm2": 93.1}, "band_edges": {"about": "On the k-mesh, with the potentials lined up in the middles of the domains.", "r²SCAN+rVV10": {"gap_of_a_single_domain_eV": 4.402, "gap_of_the_cell_with_walls_eV": 4.242, "shifts_of_its_valence_and_conduction_edges_eV": [-0.01, -0.17]}, "HSE06": {"gap_of_a_single_domain_eV": 5.529, "gap_of_the_cell_with_walls_eV": 5.365, "shifts_of_its_valence_and_conduction_edges_eV": [-0.01, -0.17]}}, "structure_in_r²SCAN+rVV10": {"about": "The atoms within 5.5 Å of the plane where the domains were joined, in Å.", "cell": [[5.025, 0.0, 0.0], [0.0, 5.377, 0.0], [0.0, 0.001, 56.695]], "atoms": ["O 1.304 1.481 -4.975", "O 3.816 1.208 -4.975", "O 1.306 4.172 -5.319", "O 3.818 3.894 -5.318", "Zr 0.052 2.857 -3.936", "Zr 2.564 -0.169 -3.936", "O 1.866 0.703 -2.199", "O 4.379 1.986 -2.199", "O 1.880 3.390 -2.938", "O 4.393 4.676 -2.938", "Zr 0.010 0.179 -1.194", "Zr 2.523 2.510 -1.194", "O 1.273 1.402 0.201", "O 3.785 1.286 0.200", "O 1.245 3.975 -0.205", "O 3.758 4.090 -0.205", "Zr -0.004 2.867 1.190", "Zr 2.509 -0.179 1.190", "O 0.638 1.987 2.933", "O 3.151 0.700 2.933", "O 0.652 4.674 2.194", "O 3.164 3.390 2.194", "Zr -0.046 0.168 3.932", "Zr 2.466 2.519 3.931", "O 1.213 1.205 5.314", "O 3.725 1.483 5.313", "O 1.214 3.895 4.971", "O 3.727 4.168 4.971"]}, "notes_on_the_results": {"doubts": ["LDA and HSE06 may have a lower path of their own."]}, "run_times": ["r²SCAN+rVV10 relaxation of the unit cell in our DFT code, with starts or steps proposed by the learned potential PET-MAD, and its Berry phases, 4 runs (12 atoms): 42 to 110 s each on 8 vCPUs (AMD EPYC).", "r²SCAN+rVV10 relaxations and elastic bands of a clean wall in our DFT code, with starts or steps proposed by the learned potential PET-MAD and a rough term for long-range fields, 2 runs (132 atoms): 8,031 to 11,994 s each on 16 vCPUs (AMD EPYC).", "r²SCAN+rVV10 elastic band of a clean wall in our DFT code, with starts or steps proposed by the learned potential PET-MAD and a rough term for long-range fields (132 atoms): 2,455 s on 16 vCPUs (Intel Xeon).", "r²SCAN+rVV10 single points in our DFT code, with a search for lower electronic states (132 atoms): 1,292 s on 16 vCPUs (AMD EPYC 9755).", "LDA relaxation of the unit cell in our DFT code, with starts or steps proposed by the learned potential PET-MAD, and its Berry phases, 2 runs (12 atoms): 42 to 56 s each on 8 vCPUs (AMD EPYC).", "LDA single points in our DFT code, with a search for lower electronic states (132 atoms): 286 s on 16 vCPUs (AMD EPYC 9755).", "HSE06 relaxation of the unit cell in our DFT code, with starts or steps proposed by the learned potential PET-MAD, 2 runs (12 atoms): 51 to 61 s each on 8 vCPUs (AMD EPYC).", "HSE06 single points in our DFT code, with a search for lower electronic states (132 atoms): 105 s on one H100.", "r²SCAN relaxation of the unit cell in our DFT code, with starts or steps proposed by the learned potential PET-MAD, and its Berry phases, 2 runs (12 atoms): 49 to 111 s each on 8 vCPUs (AMD EPYC).", "r²SCAN relaxations and elastic bands of a clean wall in our DFT code, with starts or steps proposed by the learned potential PET-MAD and a rough term for long-range fields (132 atoms): 8,769 s on 16 vCPUs (AMD EPYC).", "r²SCAN elastic band of a clean wall in our DFT code, with starts or steps proposed by the learned potential PET-MAD and a rough term for long-range fields (132 atoms): 2,838 s on 16 vCPUs (Intel Xeon).", "r²SCAN single points in our DFT code, with a search for lower electronic states (132 atoms): 1,129 s on 16 vCPUs (AMD EPYC 9755).", "PBEsol relaxation of the unit cell in our DFT code, with starts or steps proposed by the learned potential PET-MAD, and its Berry phases, 2 runs (12 atoms): 51 to 57 s each on 8 vCPUs (AMD EPYC).", "PBEsol relaxations and elastic bands of a clean wall in our DFT code, with starts or steps proposed by the learned potential PET-MAD and a rough term for long-range fields (132 atoms): 7,239 s on 16 vCPUs (AMD EPYC).", "PBEsol elastic band of a clean wall in our DFT code, with starts or steps proposed by the learned potential PET-MAD and a rough term for long-range fields (132 atoms): 1,747 s on 16 vCPUs (AMD EPYC).", "PBEsol single points in our DFT code, with a search for lower electronic states (132 atoms): 140 s on 16 vCPUs (AMD EPYC)."]}